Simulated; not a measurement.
{"formula": "Ca2La4As3N2", "space_group": "I4/mmm", "property": "electric field gradients and quadrupole couplings", "method": {"name": "r²SCAN+rVV10", "program": "dft", "known_error": "In our tests on 74 crystals, 83 quadrupole couplings of various elements lay typically 10% from the measured ones, and within 25% four times in five, though small ones can be far off."}, "notes": ["The gradients are for atoms at rest. Vzz is the tensor's principal value of largest size. A coupling is the size of eQVzz/h, for the isotope's tabulated quadrupole moment Q (Stone, IAEA, INDC(NDS)-0833, 2021). A site's number counts its element's sites in the structure's order."], "caution": "Some of these results are doubtful; see the notes after them.", "structure": {"cell": {"a": 4.846, "c": 24.048}, "sites": [["Ca", "4e", 0, 0, 0.298], ["La", "8g", 0, 0.5, 0.0869], ["As", "2a", 0, 0, 0], ["As", "4e", 0, 0, 0.1759], ["N", "4e", 0, 0, 0.3951]], "relaxed_in": "r²SCAN+rVV10", "starting_structure": "a calculated one from the Alexandria database"}, "values": {"sites": {"Ca": {"Vzz_1e21_V_per_m2": -7.06, "asymmetry": 0.0, "isotope": "43Ca", "quadrupole_coupling_size_MHz": 6.97, "highest_NQR_line_MHz": 1.49}, "La": {"Vzz_1e21_V_per_m2": -25.3, "asymmetry": 0.34, "isotope": "139La", "quadrupole_coupling_size_MHz": 126, "highest_NQR_line_MHz": 26.7}, "As1": {"Vzz_1e21_V_per_m2": 0.51, "asymmetry": 0.0, "Vzz_axis": "along c", "isotope": "75As", "quadrupole_coupling_size_MHz": 3.85, "highest_NQR_line_MHz": 1.92}, "As2": {"Vzz_1e21_V_per_m2": -3.63, "asymmetry": 0.0, "Vzz_axis": "along c (towards a neighbouring Ca)", "isotope": "75As", "quadrupole_coupling_size_MHz": 27.3, "highest_NQR_line_MHz": 13.7}, "N": {"Vzz_1e21_V_per_m2": 1.91, "asymmetry": 0.0, "isotope": "14N", "quadrupole_coupling_size_MHz": 0.943, "highest_NQR_line_MHz": 0.708}}}, "ground_state": {"method": "r²SCAN+rVV10", "program": "dft", "energy_above_hull_meV_per_atom": 101, "magnetic_order": "none"}, "notes_on_the_results": {"notes": ["At As1, a coarser mesh of k-points changes the gradient by 5%.", "By Löwdin's projections, As1's p orbital along the axis of Vzz holds 1.28 electrons, and the two across it 1.36 each on average; As2's p orbital along the axis of Vzz holds 1.38 electrons, and the two across it 1.38 each on average. These counts move charge from anions to cations, so they compare only between sites with like neighbours, and to about 0.03 electron. In our tests an imbalance of under 0.2 electron followed the gradient poorly.", "At Ca, La and N, a coarser mesh of k-points may change the gradient by up to a quarter, or by 0.04 × 10²¹ V/m² where it is small."]}, "run_times": {"this_property": ["r²SCAN+rVV10 single point with electric field gradients (11 atoms, 675 k-points): 19 s on 16 vCPUs (Intel Xeon).", "r²SCAN+rVV10 single point with electric field gradients (11 atoms, 324 k-points): 65 s on 4 vCPUs (Intel Xeon).", "r²SCAN+rVV10 single point (11 atoms, 324 k-points): 78 s on 4 vCPUs (Intel Xeon).", "Together these used 15 vCPU-minutes."]}}